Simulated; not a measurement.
{"formula": "VFe4", "space_group": "P4_2/m", "property": "relaxed structure and formation energy", "method": {"name": "r²SCAN", "program": "dft", "known_error": "On magnetic metals in our tests, it missed measured formation enthalpies by 0.08 eV per atom and volumes by 2% on average. Its competing phases and elements may have used any of our builds. Put on one zero, their energies agreed within 0.13 meV per atom in nine of ten, but about one magnetic run in fifty ended in another state."}, "notes": ["A learned potential took the relaxation's first steps, and DFT finished it. No distortion of lower symmetry was looked for, except any that an order of spins or orbitals brings, so the crystal may be unstable against one.", "The hull is built from a list of measured and predicted phases of these elements, in the same method. Most of those were relaxed by a learned potential and then loosely by DFT, which in a few left the potential's cell as it was.", "In our tests the cohesive energies of 22 transition metals missed by 0.4 eV per atom on average, and a compound carries its elements' errors in proportion.", "The states at the Fermi level are averaged over about 0.1 eV.", "A label such as Fe1 counts that element's sites, in the structure's order.", "The formation energy is relative to bcc V and ferromagnetic bcc Fe.", "r²SCAN puts the magnetic metals Cr, Fe and Co too low in energy beside many of their compounds, so one that has been made can seem unstable, most of all where that element is among its competing phases. In our tests, the formation energies of CoSb, Co₂P, Zr₂Co, HfCo₂, FeGe, FeSi and Cr₃Si lay about 0.1 to 0.2 eV per atom above measured ones, but those of Pt's alloys with Cr or Fe (CrPt₃, FePt, FePt₃ and Fe₃Pt) lay about as far below.", "r²SCAN can give a metal moments that are too large, or that the real one lacks, and can choose the wrong order."], "values": {"formation_energy_eV_per_atom": -0.094, "energy_above_hull_meV_per_atom": 6, "cohesive_energy_eV_per_atom": 4.76, "band_gap_eV": 0.0, "states_at_fermi_level_per_eV_per_atom": 0.37, "unenhanced_sommerfeld_coefficient_mJ_per_K2_per_mol_of_atoms": 0.88, "density_g_per_cm3": 7.65, "volume_Å3_per_atom": 11.91, "magnetic_order": "ferrimagnetic", "kind_of_order_is_decided_in_this_method": true, "net_moment_μB_per_formula_unit": 7.6, "dimensions_of_bonding": 3, "is_polar": false, "nearest_neighbours_Å": {"Fe–Fe": 2.47, "V–Fe": 2.47}, "neighbours": {"V": "13 Fe (8 at 2.47 to 2.51 and 5 at 2.87 to 2.89 Å) and 1 V at 2.94 Å", "Fe1": "12 Fe (8 at 2.49 and 4 at 2.87 Å) and 2 V at 2.89 Å", "Fe2": "4 V at 2.47 Å and 10 Fe (4 at 2.50, 2 at 2.87 and 4 at 2.89 Å)", "Fe3": "10 Fe (2 at 2.47, 6 at 2.50 and 2 at 2.87 Å) and 4 V (3 at 2.87 and 1 at 2.88 Å)", "Fe4": "11 Fe (5 at 2.47 to 2.50 and 6 at 2.86 to 2.89 Å) and 3 V (1 at 2.49, 1 at 2.50 and 1 at 2.51 Å)"}, "lowest_mixture_of_other_formulas": [{"formula": "VFe3", "space_group": "Immm", "share_of_atoms": 0.6, "formation_energy_eV_per_atom": -0.115, "structure_is_from": "our own calculations"}, {"formula": "VFe7", "space_group": "I4/mmm", "share_of_atoms": 0.4, "formation_energy_eV_per_atom": -0.08, "structure_is_from": "our own calculations"}], "energy_above_that_mixture_meV_per_atom": 6}, "structure": {"cell": {"a": 6.445, "c": 5.734}, "sites": [["V", "4j", 0.2043, 0.399, 0], ["Fe", "2a", 0, 0, 0], ["Fe", "2f", 0.5, 0.5, 0.25], ["Fe", "4j", 0.3981, 0.802, 0], ["Fe", "8k", 0.0979, 0.7001, 0.2508]], "relaxed_in": "r²SCAN", "before_relaxation": {"source": "a calculated one from the Open Quantum Materials Database", "space_group": "P4_2/m", "cell": {"a": 6.363, "c": 5.641}, "sites": [["V", "4j", 0.2054, 0.3991, 0], ["Fe", "2a", 0, 0, 0], ["Fe", "2f", 0.5, 0.5, 0.25], ["Fe", "4j", 0.3985, 0.8012, 0], ["Fe", "8k", 0.098, 0.698, 0.2487]]}}, "notes_on_the_results": {"notes": ["Learned potentials relaxed some other structures of this formula and put them higher, and DFT didn't calculate them. The nearest is in space group Fmmm, and is estimated to lie about 80 meV per atom higher.", "The relaxed crystal is itself among the listed phases, one from OQMD."]}, "run_times": {"relaxation_and_ground_state": ["The learned potential PET-OMat, first guess at the structure, which DFT may not use (20 atoms): 8 s on 4 vCPUs (AMD EPYC).", "r²SCAN single point (20 atoms, 36 k-points, spin-polarised): 84 s on 4 vCPUs (Intel Xeon).", "r²SCAN single point (20 atoms, 128 k-points, spin-polarised, light settings): 88 s on 16 vCPUs (Intel Xeon).", "r²SCAN relaxation, 2 runs (20 atoms, 160 k-points, spin-polarised): 41 s (6 steps) and 1.7 min (7 steps) on 16 vCPUs (Intel Xeon).", "r²SCAN single point (20 atoms, 128 k-points, light settings): 23 s on 4 vCPUs (Intel Xeon).", "r²SCAN single point, 80 runs (spin-polarised): from 15 s to 3.0 min (both of those: 20 atoms, 128 k-points, light settings) on 16 vCPUs, summing to 67 min.", "r²SCAN single point with band energies (20 atoms, 360 k-points, bands at 134 k-points, spin-polarised): 76 s on 16 vCPUs (Intel Xeon).", "Together these used 19 vCPU-hours."]}}